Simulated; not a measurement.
{"formula": "Cs3Ca2PaSe6", "space_group": "C2/m", "property": "effective masses", "method": {"name": "r²SCAN+rVV10 without spin–orbit coupling or phonons, as the bare bands' conductivity masses, averaged over each edge's carriers at 300 K", "program": "The DFT code and BoltzTraP2 26.3.1"}, "notes": ["A carrier's mass is the harmonic mean over directions.", "The distance to the next band is the least at one k-point, among the states within 0.1 eV of the edge.", "A density-of-states mass gives the effective density of states at 300 K, and can lie under the conductivity mass where a band isn't parabolic.", "Values are capped at 50 mₑ. A heavier mass is only rough, and the interpolation's noise can make it far too light.", "In reality an actinide's 5f bands are much changed by spin–orbit coupling and by correlation, which are left out, so the figures for any edge that is made of them are only a rough guide.", "Coordinates of k are in the reciprocal axes of the conventional cell.", "The remaining notes are on the crystal's structure and ground state.", "Few compounds of Pa have been made, so a missing competing phase is likelier than usual.", "The gap in r²SCAN+rVV10 is typically 20 to 30% too narrow, by our tests.", "With spin–orbit coupling a gap in r²SCAN+rVV10 is usually too narrow, so it needn't be nearer the real one than the gap without."], "caution": "Some of these results are doubtful; see the notes after them.", "structure": {"cell": {"a": 7.415, "b": 12.826, "c": 8.637, "beta": 106.48}, "sites": [["Cs", "2a", 0, 0, 0], ["Cs", "4g", 0, 0.3254, 0], ["Ca", "4h", 0, 0.166, 0.5], ["Pa", "2d", 0, 0.5, 0.5], ["Se", "4i", 0.2503, 0, 0.6903], ["Se", "8j", 0.2191, 0.3429, 0.6864]], "relaxed_in": "r²SCAN+rVV10", "starting_structure": "a calculated one from the Alexandria database"}, "values": {"electron_mass_mₑ": "over 50", "electron_masses_by_direction_mₑ": {"along b": "over 50", "at 4° from the normal to the bc plane": "over 50", "at 4° from c": "over 50"}, "electron_density_of_states_mass_mₑ": 23, "effective_density_of_conduction_states_at_300_K_per_cm3": 2.7e+21, "conduction_bottom_at": "zone-boundary point k = (0, 1, 0.5)", "distance_to_the_next_conduction_band_eV": 0.16, "hole_mass_mₑ": 2.6, "hole_masses_by_direction_mₑ": {"at 2° from [101]": 1.9, "along b": 3.1, "at 7° from [10−1]": 3.2}, "hole_density_of_states_mass_mₑ": 4.2, "effective_density_of_valence_states_at_300_K_per_cm3": 2.2e+20, "valence_top_at": "near k = (0.13, 1, 0.36)", "distance_to_the_next_valence_band_eV": 0.03}, "ground_state": {"method": "r²SCAN+rVV10", "program": "dft", "energy_above_hull_meV_per_atom": 0, "magnetic_order": "none"}, "notes_on_the_results": {"notes": ["Electrons, whose edge lies at the zone-boundary point k = (0, 1, 0.5): 98 mₑ along b, 99 at 4° from the normal to the bc plane and 320 at 4° from c, with a harmonic mean of 130. Their density-of-states mass, with all bands and valleys, is 22.9 mₑ. At the edge's own wavevector, the next band lies 0.25 eV higher. Among the states within 0.1 eV of the edge, that vertical distance falls to about 0.16 eV.", "The valence band comes within 0.02 eV of its top at the zone-boundary point k = (0, 1, 0.5) too."], "on_the_method": {"known_error": "We have no test on bands as narrow as its electrons', whose masses depend strongly on the functional, and whose real carriers often hop as small polarons."}}, "run_times": {"this_property": ["r²SCAN+rVV10 single point with band energies, 5 runs (12 atoms, 3×3×3 k-mesh): from 11 s (bands at 55 k-points) to 35 s (bands at 320 k-points) on 16 vCPUs (Intel Xeon), summing to 2.1 min.", "r²SCAN+rVV10 single point with band energies (12 atoms, 3×3×3 k-mesh, bands at 1 k-point): 18 s on 4 vCPUs (Intel Xeon).", "BoltzTraP2, band interpolation and Boltzmann transport (12 atoms, 12 bands, 531 irreducible k-points): 6 s on 4 vCPUs (AMD EPYC).", "Together these used 35 vCPU-minutes."]}}